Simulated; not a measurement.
{"formula": "Y3Au2Cd3", "space_group": "P-62m", "property": "plasma frequency and Fermi velocity", "method": {"name": "r²SCAN", "program": "The DFT code and BoltzTraP2 26.3.1", "known_error": "In our tests on 28 metals, its plasma frequencies missed the measured ones by 13% in the median and were mostly too high, most of all in the magnets Fe and FeSn, at 1.7 and 2.6 times the measured."}, "notes": ["BoltzTraP2 interpolated the bands from 594 irreducible k-points. The sums over the Fermi surface are at 300 K, without spin–orbit coupling. The plasma frequency is Drude's, unscreened. All electrons are taken to have one mean free path λ, which isn't calculated. Correlations that make electrons heavier are left out."], "structure": {"cell": {"a": 7.662, "c": 3.778}, "sites": [["Y", "3f", 0.4144, 0, 0], ["Au", "2d", "1/3", "2/3", 0.5], ["Cd", "3g", 0.7742, 0, 0.5]], "relaxed_in": "r²SCAN", "starting_structure": "a calculated one from the Alexandria database"}, "values": {"plasma_frequency_eV": 4.62, "rms_fermi_velocity_1e5_m_per_s": 5.29, "resistivity_times_mean_free_path_1e-16_ohm_m2": 13.1, "lowest_plasma_frequency_eV": 4.17, "highest_plasma_frequency_eV": 5.39, "resistivity_times_mean_free_path_along_best_axis_1e-16_ohm_m2": 8.3, "resistivity_times_mean_free_path_along_worst_axis_1e-16_ohm_m2": 18.5}, "ground_state": {"method": "r²SCAN", "program": "dft", "energy_above_hull_meV_per_atom": 14, "magnetic_order": "none"}, "notes_on_the_results": {"notes": ["The plasma frequency is 4.17 eV in the ab plane and 5.39 along c, with a root mean square of 4.62. On their own k-mesh, these sums have 0.70 states per eV and atom at the Fermi level.", "The resistivity times λ is 18.5 × 10⁻¹⁶ Ω m² in the ab plane and 8.30 along c, with a harmonic mean of 13.1."]}, "run_times": {"this_property": ["r²SCAN single point with band energies, 2 runs (8 atoms, 275 k-points): 19 s (bands at 49 k-points) and 27 s (bands at 108 k-points) on 4 vCPUs (Intel Xeon).", "r²SCAN single point with band energies, 5 runs (8 atoms, 275 k-points): from 11 s to 27 s (both of those: bands at 320 k-points) on 16 vCPUs, summing to 96 s.", "BoltzTraP2, band interpolation and Boltzmann transport, 4 runs (8 atoms, 6 bands): from 7 s (49 irreducible k-points) to 11 s (594 irreducible k-points) on 4 vCPUs (AMD EPYC), summing to 34 s.", "Together these used 31 vCPU-minutes."]}}